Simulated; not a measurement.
{"formula": "Sb3TeI4Cl3", "space_group": "P3m1", "property": "one free layer's structure and bands, and the energy to peel it off the crystal", "method": {"name": "r²SCAN+rVV10", "program": "dft", "known_error": "In our tests its exfoliation energies lay within the wide scatter of measurements for three crystals and 35% under the one measurement for a fourth, the gaps of 11 monolayers were on average a fifth narrower than tunnelling spectra give on a substrate (which itself narrows them), and the ionisation energies of three dichalcogenides were within 0.15 eV of the usual values on a substrate, so that with the narrow gaps their affinities came out 0.4 to 0.6 eV too large, while wide-gap BN's ionisation energy was 1.5 eV too small."}, "notes": ["A layer's two faces differ, and the crystal's layers all point one way, so the free layer's energy includes that of the field across it, which the crystal lacks.", "The layer is polar, so its ionisation energies and affinities are for its lower face and then its upper one, by the heights in its structure.", "The shortest contact between the crystal's layers is I–I.", "The layer was relaxed with about 14 Å of vacuum between its images, keeping its symmetry, and wasn't tested for distortions or unstable vibrations. Its cell is converged to about 0.3% by its stress, with any steps made between relaxations in fixed cells.", "The space group and the ground state are the bulk crystal's, as are the sizes of the errors in the later notes, though their warnings about the method hold for the layer too.", "The remaining notes are on the crystal's structure and ground state.", "The gap of a halide in r²SCAN+rVV10 is typically 25 to 35% too narrow, by our tests.", "With spin–orbit coupling a gap in r²SCAN+rVV10 is usually too narrow, so it needn't be nearer the real one than the gap without."], "caution": "Some of these results are doubtful; see the notes after them.", "values": {"exfoliation_energy_meV_per_Å2": 10.9, "exfoliation_energy_meV_per_atom": 60, "layer_band_gap_eV": 2.0, "layer_gap_is_direct": false, "layer_least_direct_gap_eV": 2.3, "layer_valence_top_at": "K", "layer_conduction_bottom_at": "Γ", "layer_ionisation_energy_eV": [6.5, 5.96], "layer_electron_affinity_eV": [4.5, 3.96], "layer_step_in_vacuum_level_eV": 0.54, "layer_magnetic_order": "none", "layer_thickness_between_outermost_nuclei_Å": 3.88, "layer_strain_when_freed_percent": 0.0, "layer_spacing_in_the_crystal_Å": 6.68, "shortest_contact_between_layers_Å": 3.95}, "structure": {"free_layer": {"layer_group_in_its_standard_setting": "p3m1", "cell": {"a": 8.371, "b": 8.371, "gamma": 120.0}, "columns": ["element", "x", "y", "height_Å"], "atoms": [["Sb", 0.3203, 0.1602, 0.116], ["Sb", 0.8398, 0.1602, 0.116], ["Sb", 0.8398, 0.6797, 0.116], ["Te", 0.0, 0.0, 1.938], ["I", 0.6667, 0.3333, -1.938], ["I", 0.0067, 0.5033, 1.846], ["I", 0.4967, 0.5033, 1.846], ["I", 0.4967, 0.9933, 1.846], ["Cl", 0.1496, 0.2992, -1.331], ["Cl", 0.1496, 0.8504, -1.331], ["Cl", 0.7008, 0.8504, -1.331]], "relaxed_in": "r²SCAN+rVV10"}, "bulk_crystal": {"cell": {"a": 8.371, "c": 6.684}, "sites": [["Sb", "3d", 0.159, 0.841, 0], ["Te", "1a", 0, 0, 0.2771], ["I", "1b", "1/3", "2/3", 0.7062], ["I", "3d", 0.5064, 0.4936, 0.249], ["Cl", "3d", 0.8505, 0.1495, 0.7735]], "relaxed_in": "r²SCAN+rVV10", "starting_structure": "a calculated one, made by putting other elements into a structure from the Materials Project or the Crystallography Open Database and relaxing it with the learned potential PET-OMat"}}, "ground_state": {"method": "r²SCAN+rVV10", "program": "dft", "energy_above_hull_meV_per_atom": 52, "magnetic_order": "none"}, "notes_on_the_results": {"notes": ["Where the edges lie is less sure than the gap, since other valleys may come close.", "The layer's gap in HSE06 isn't given, since that is set up only for a layer with a gap of its own whose two faces' vacuum levels differ by under 0.5 eV.", "In the DFT code's r²SCAN+rVV10, with no dipole correction, the layer's gap is 1.67 eV with spin–orbit coupling and 2.00 eV without. Without the dipole correction, the field of the layer's images can move both these results, so neither can be set against the 2.00 eV that it has with that correction.", "The gap with spin–orbit coupling isn't given as a value, since its run lacks a dipole correction.", "The layer's values leave out spin–orbit coupling, which can narrow a gap by several tenths of an eV, and move its edges, where they have Sb, Te or I states."]}, "run_times": {"this_property": ["r²SCAN+rVV10 single point, 10 runs (11 atoms): from 19 s to 39 s (both of those: 36 k-points) on 4 vCPUs (Intel Xeon), summing to 4.7 min.", "r²SCAN+rVV10 relaxation in a fixed cell, 2 runs (11 atoms, 9 k-points, cell with vacuum): 52 s (5 steps) and 66 s (7 steps) on 4 vCPUs (Intel Xeon).", "r²SCAN+rVV10 single point with band energies, 4 runs (11 atoms, 9 k-points, cell with vacuum): from 38 s (bands at 43 k-points) to 56 s (bands at 44 k-points) on 16 vCPUs (Intel Xeon), summing to 2.9 min.", "r²SCAN+rVV10+SOC single point with band energies, 2 runs (11 atoms, 9 k-points, cell with vacuum): 48 s (with a search for the band edges over many further k-points) and 56 s (bands at 13 k-points) on 16 vCPUs (Intel Xeon).", "Together these used 1.7 vCPU-hours."]}}